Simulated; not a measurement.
{"formula": "La2Ga3Al3", "space_group": "Pm", "property": "optical response and colour of a metal", "method": {"name": "r²SCAN", "program": "dft", "known_error": "In our tests on 21 metals, its reflectance near 633 nm missed the measured one by 4 percentage points in the median, but by 19 to 28 in copper, TiN and AuAl₂, and in an earlier test by 38 in VN."}, "notes": ["The spectrum is that of independent particles, without local fields or spin–orbit coupling. The free electrons' damping isn't calculated, but taken as 0.1 eV. The transitions between bands are smeared by 0.1 eV, and their lifetimes, which would smooth peaks and dips, are left out.", "A reflectance is a flat surface's at normal incidence, and the colour is that of its mirror reflection in daylight. They and ε are means over polarisations. The film is free-standing and has that mean ε, and the sunlight is AM1.5G. The sphere is far smaller than the wavelength, and a value for a range is a mean over photon energy.", "r²SCAN misplaces the f levels of La, so the transitions from or to them are unreliable.", "The lowest plasmon is taken as the first energy at which ε₁ rises through zero with an ε₂ under 2, or under 5 if that zero is sharp. The strongest peak of energy loss can lie far higher. Over 8 eV ε₁ often grazes zero, so the plasmon can be many eV wide, and another zero could have counted. Its energy hasn't been tested against measurement."], "values": {"unscreened_plasma_energy_of_free_electrons_eV": 3.63, "least_unscreened_plasma_energy_over_polarisations_eV": 2.73, "polarisation_of_plasmon_and_onset": "in the direction in which the crystal conducts best", "lowest_plasmon_eV": 13.28, "interband_onset_eV": null, "reflectance_percent": {"450 nm": 60, "550 nm": 62, "633 nm": 66, "650 nm": 66}, "permittivity_at_633_nm": {"ε1": -9.4, "ε2": 30}, "interband_ε2": {"0.5 eV": 37, "0.75 eV": 37, "1 eV": 38, "1.25 eV": 39, "1.5 eV": 42, "2 eV": 28, "3 eV": 14, "5 eV": 10}, "plasmonic_quality_−ε1/ε2_at_633_nm": 0.31, "colour_CIELAB": {"L*": 83, "a*": 1, "b*": 3, "C*": 3}, "sunlight_absorbed_by_an_opaque_piece_percent": 37, "daylight_through_a_10_nm_film_percent": 18, "width_of_hyperbolic_range_eV": 0.0, "absorption_of_a_small_sphere_in_water_um2_per_um3": {"400 to 700 nm": 13, "700 to 1350 nm": 3.3}, "mean_interband_ε2_from_800_to_2500_nm": 38}, "structure": {"cell": {"a": 6.698, "b": 4.516, "c": 6.702, "beta": 119.83}, "sites": [["La", "1a", 0, 0, 0], ["La", "1b", 0.3336, 0.5, 0.6693], ["Ga", "1a", 0.5298, 0, 0.0561], ["Ga", "1a", 0.945, 0, 0.468], ["Ga", "1b", 0.8032, 0.5, 0.6154], ["Al", "1a", 0.5371, 0, 0.4656], ["Al", "1b", 0.3948, 0.5, 0.2022], ["Al", "1b", 0.8023, 0.5, 0.2068]], "relaxed_in": "r²SCAN", "starting_structure": "a calculated one from the Open Quantum Materials Database"}, "ground_state": {"method": "r²SCAN", "program": "dft", "energy_above_hull_meV_per_atom": 47, "magnetic_order": "none"}, "notes_on_the_results": {"notes": ["The free electrons' plasma energy is 3.63 eV (4.9 along b, 2.8 at 28° from c and 2.7 at 58° from a). The plasmon is given for light polarised in the direction in which the crystal conducts best. That polarisation's ε₁ first rises through zero at 1.06 eV, but with an ε₂ of 39 that is too damped to count as a plasmon. The lowest zero that is sharp, or has little loss, is the plasmon at 13.28 eV.", "For light polarised in the direction in which the crystal conducts best, the ε₂ of the transitions between bands is already over 1 at 0.3 eV, the lowest energy that is looked at, so no onset is given. A clear window, in which it stays under 1 just above the plasmon, is looked for only where the plasmon lies under 5 eV.", "At 633 nm, by axis, ε is −20 + 32i along b, −4.6 + 29i at 55° from c and −3.2 + 29i at 25° from a. Depending on the polarisation, the reflectance runs from 62 to 74%, a contrast of 12 points.", "The absorption of a small sphere of it in water has no strong, clear peak between 0.5 and 5 eV, but rises to 54 μm² per μm³ by 5 eV. The sphere's plasmon needs ε₁ near −3.5 and a small ε₂.", "From 0.38 eV to 1.05 eV, ε₁ is negative for one polarisation and positive for another, and that is the widest of several such stretches. But to count as hyperbolic it has to be larger in size than ε₂ in both, and no such range is 0.05 eV wide. Within that stretch it comes nearest at 0.71 eV, where ε is −27 + 42i along b and 25 + 40i at 54° from a."]}, "run_times": {"this_property": ["r²SCAN single point with independent-particle optics (8 atoms, 320 k-points, 80-point k-mesh for the optics, 111 bands, k·p interpolation between the k-points): 2.7 min on 4 vCPUs (Intel Xeon)."]}}